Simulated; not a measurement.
{"formula": "RbHgPuSe3", "space_group": "Cmcm", "property": "magnetic ground state among collinear orders", "method": {"name": "r²SCAN+rVV10", "program": "dft", "known_error": "On compounds of Ce, Yb and the actinides in our tests, it told rightly whether a magnet has a net moment or is an antiferromagnet in 29 of 41, and gave moments to 30 of 43 that have no magnetic order."}, "notes": ["The moments are spins alone, and a site's is that within a sphere whose radius is about 0.4 of its atom's shortest bond.", "A label such as Se1 counts that element's sites, in the structure's order.", "The values with spin–orbit coupling rest on a further run, with no atom moved and the spins started along c. All the others leave it out. A small change in an actinide's spin doesn't show that the coupling matters little.", "A partly filled 5f shell has several states in r²SCAN, and a calculation can end in one that is up to 0.1 eV per atom above the lowest, with another gap and another ranking of the magnetic orders.", "The moments on plutonium are the spins alone, without the orbital moment, which opposes the spin and is usually as large or larger. The real moments on plutonium, and their order, may be quite different, or they may vanish. With five 5f electrons plutonium's real moment is about 1 μB at most, and with six it is zero, so a larger spin here doesn't mean a larger real moment.", "r²SCAN puts the filled 5f levels of plutonium too high and the empty ones too low, so the real gap may be much wider than r²SCAN's."], "caution": "Some of these results are doubtful; see the notes after them.", "structure": {"cell": {"a": 4.302, "b": 15.035, "c": 11.153}, "sites": [["Rb", "4c", 0, 0.2543, 0.25], ["Hg", "4c", 0, 0.5461, 0.25], ["Pu", "4a", 0, 0, 0], ["Se", "4c", 0, 0.9319, 0.25], ["Se", "8f", 0, 0.37, 0.5465]], "relaxed_in": "r²SCAN+rVV10", "starting_structure": "a calculated one from the Alexandria database"}, "values": {"magnetic_order": "ferromagnetic", "kind_of_order_is_decided_in_this_method": false, "net_moment_μB_per_formula_unit": 5.0, "magnetisation_T": 0.32, "site_moments_μB": {"Pu": 4.87, "Se1": -0.04, "Se2": -0.05}, "with_spin_orbit": {"sizes_of_spin_moments_μB": {"Pu": 4.69}, "net_spin_moment_μB_per_formula_unit": 4.86}, "without_it_on_the_same_k_points": {"sizes_of_spin_moments_μB": {"Pu": 4.87}, "net_spin_moment_μB_per_formula_unit": 5.0}, "list_of_orders": [{"order": "parallel spins", "energy_meV_per_magnetic_atom": 0}, {"order": "spins opposed in none of the Pu–Pu pairs at 4.30 Å, none at 5.58 Å and all at 7.82 Å", "energy_meV_per_magnetic_atom": 0.0}, {"order": "spins opposed in none of the Pu–Pu pairs at 4.30 Å, half at 5.58 Å and none at 7.82 Å", "energy_meV_per_magnetic_atom": 3.8}, {"order": "spins opposed in none of the Pu–Pu pairs at 4.30 Å, half at 5.58 Å and all at 7.82 Å", "energy_meV_per_magnetic_atom": 3.8}, {"order": "spins opposed in all of the Pu–Pu pairs at 4.30 Å, none at 5.58 Å and half at 7.82 Å", "energy_meV_per_magnetic_atom": 11.3}]}, "ground_state": {"method": "r²SCAN+rVV10", "program": "dft", "energy_above_hull_meV_per_atom": 0}, "notes_on_the_results": {"notes": ["By their coarse meshes of k-points, the list's energies can be several meV off.", "The magnetic order is undecided, since the lowest states are too close to rank with confidence. One of them has opposed spins and no net moment, and the values are for another.", "This is the lowest state found from nine collinear starts. The list's distances and energies, per Pu, are from rougher runs with fewer k-points, on the structure relaxed from parallel spins. With the full k-points, and relaxed only where that promised a gain, the best other state lies 0.1 meV per Pu higher. The gap depends on the order: in r²SCAN+rVV10 and on the same k-points, another state, with opposed spins and no net moment, has a gap that is 0.05 eV wider. In the rougher runs, an opposed order at +3.8 meV per Pu has a gap in r²SCAN+rVV10 that is 0.21 eV wider than parallel spins'. The list leaves out further states, from +7.1 up."]}}